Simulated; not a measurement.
{"property": "core-level binding energies and their shifts (XPS)", "surface": "amorphous Al₂O₃ with 7.2 F per nm²", "species": "SiF4 (silicon tetrafluoride), after a reaction on the surface. It is split into F3Si (bonded to the surface's Al, F and O) and F (bonded to the surface's Al). Within the adsorbate 1 Si–F bond opened. Within the slab 1 Al–O and 1 Al–F bonds opened and 1 Al–F bond formed.", "structure_from": "r²SCAN+rVV10 in our DFT code relaxed it, after a search with a learned potential. That search was for the whole adsorbate and met this product on the way, so other products may lie lower, and the barrier to it wasn't calculated. In that functional it lies at -1.51 eV from the clean slab and the free adsorbate.", "series": ["Core levels of the products of the adsorption of the compounds SiX4 on amorphous Al₂O₃ with 7.2 F per nm², changing the ligands"], "slab": "The slab was cut from a glass that the learned potential PET-MAD-S 1.6 quenched from the melt, and that r²SCAN+rVV10 relaxed to zero stress. Its lower part is held, and carries three split water molecules. That potential placed the water, and annealed the slab, and r²SCAN+rVV10 then chose among several forms. The top's F atoms took the places of the hydroxyls from four split water molecules. Here its cell has 36 Al, 53 O, 12 F, 6 H and Si in all, on 1.11 nm², which makes 0.90 of the added species per nm². This is one patch of 1.1 nm² of one glass, whose sites differ from each other and from other patches'. The clean face is metastable, as a rearranged form of a slab of 103 atoms lies about 1.2 eV lower in r²SCAN+rVV10.", "definition": "A binding energy is the energy that takes one electron out of that atom's core shell, with the other electrons relaxed and the nuclei held, as in the main line of an X-ray photoelectron spectrum (XPS). It counts from the clean face's vacuum level, with the substrate's own lines held where they are on the clean face, as spectra are aligned in practice. A measured spectrum counts from the sample's Fermi level, and so lies several eV lower, so it's the distances between the lines here, the substrate's included, that compare with one. A shift is this line less the other, so that a positive one is a higher binding energy. Its initial-state part is the change in the depth of the shell's Kohn–Sham level without a hole, and its final-state part is the rest, which is negative where the hole is better screened. Satellites, multiplets and vibrations are left out.", "method": "Plane-wave PAW DFT in VASP 6.6.1, in r²SCAN, HSE06 and PBEsol, all on that one structure, with a cutoff of 450 eV, real-space projectors, Gaussian smearing of 0.05 eV, the Γ point, and the Coulomb kernel cut off across the vacuum. The PAW files are Al_GW, O, F, H and Si_GW. Each energy is the difference of two self-consistent total energies, with and without the hole (ΔSCF). The hole is spherical and has no spin, and the rest of the core is frozen. The runs have no spin. The electron leaves the slab. Our own classical correction turns the thin slab, with a hole in every cell, into a thick solid with one hole. It treats the hole as a charge in a layered dielectric (after Komsa and Pasquarello, Phys. Rev. Lett. 110, 095505, 2013), whose permittivity is the slab's own answer to a field in r²SCAN. With a hole the bands' fillings are held, with few or no empty bands, so VASP's warnings of too few bands and of their order are expected. The energy is minimised until a step gains under 3 meV, or for at most 16 steps (twice, if those still gain over 30), in PBEsol from the ground state's orbitals, and then in each other functional from the last one's. That aims at the state which grows out of the ground state, though where the hole pulls an empty level down, electrons can drift into it. Charges are Bader's, from critic2, and count the hole's own. They're only a rough guide to a shift, since a hole makes its atom's basin swell, and the border between two atoms of one element moves easily. So a species' gain of Bader electrons overstates what the hole draws from the slab, most of all where its atom is bonded to the surface. A bond here is a distance within about 0.4 Å of the sum of two covalent radii.", "scale": "The calculation gives only differences, so each functional is made to match one measured line of each element, which no shift depends on: Si 2p3/2 at 107.1 eV in SiH4 gas (our estimate from the 107.3 eV that Ozaki et al., 2016 give for Si 2p, which we take for the doublet's centre); F 1s at 694.31 eV in HF gas (as given by Beach, 1985); Al 2p3/2 at 72.7 eV from the Fermi level in aluminium (as given by Preobrajenski et al., 2021), with HSE06 made to match r²SCAN on AlCl3 gas instead; O 1s at 539.9 eV in H2O gas (as given by Ozaki et al., 2016). ", "known_errors": "Our lab check was on OH, water and small molecules on oxides, half of them on TiO₂. r²SCAN missed 14 measured shifts between two lines of one element in one sample by 0.30 eV on average, or 11% of their mean size (HSE06 by 0.31 eV and PBEsol by 0.29 eV), and by 1.1 at most, and had the right sign in 14 of the 14 of 0.2 eV or more. It missed 4 distances between lines of unlike elements by 0.34 eV on average, or 0.16% (HSE06 by 0.26 eV and PBEsol by 0.53 eV), and by 0.5 at most. That met our own marks. It had no case like this one, with such a species on this sort of substrate, so these values' errors may be larger. The scale of Al is set in a metallic crystal, and carries over to other materials less well. On such scales r²SCAN's binding energies of gases were off from measurements by -0.1 to +0.1 eV for Sn, -1.2 to -0.3 eV for Ti, -1.1 to -0.3 eV for Cr, +0.3 to +0.4 eV for Fe and +0.2 to +0.9 eV for Co (at most 0.3%), and no other element was tested. A distance between such a line and another element's has that error too, and shifts between like compounds should be surer. On the molecules by which we chose the PAW files, r²SCAN's shifts differed on average from those of all-electron PySCF, whose whole core relaxes, by 0.18 eV for Si (7%; 6 molecules; 0.11 eV in the final-state part alone), 0.03 eV for F (3%; 8 molecules; 0.01 eV in the final-state part alone), 0.15 eV for Al (6%; 6 molecules; 0.09 eV in the final-state part alone) and 0.03 eV for O (2%; 8 molecules; 0.05 eV in the final-state part alone). In tests on a few insulators and semiconductors, a line moved by 0.03 eV on average and 0.16 at most with the holes twice as far apart, at the same coverage (21 holes, in PBEsol); by 0.03 eV on average and 0.10 at most with a thicker slab (9 holes, in PBEsol); by 0.01 eV on average and 0.08 at most with a finer k-mesh (15 holes, in PBEsol); by 0.03 eV on average and 0.13 at most with a cutoff of 600 eV and exact projectors (9 holes, in r²SCAN). Between our thin slabs of one compound, the distance of the substrate's own lines from each other varies by up to about 0.4 eV (0.7 in SrTiO₃). No shift of a surface species from a free molecule was checked against measurements, and such a one also has the error of the face's vacuum level. The lines are for this coverage, and include the field of the species in the other cells. In three PBEsol tests outside metals, a quarter of the coverage moved a line by 0.14 to 0.37 eV, or 14 to 27% of the species' change to the vacuum level. A line also depends on its structure: bonds 0.02 Å shorter moved one molecule's Hf 4f by 0.22 eV.", "not_calculated": "The lines of 4 further sorts of atom in or beside the species.", "substrate": {"about": "Its own lines are of a hole on one atom near the clean slab's middle, which is only 5 Å under its outermost atoms, moved by their initial-state shifts to the mean of that element's atoms there.", "binding_energy_eV": {"Al 2p3/2": {"r²SCAN": 81.18, "HSE06": 81.2, "PBEsol": 80.92}, "O 1s": {"r²SCAN": 537.72, "HSE06": 537.72, "PBEsol": 537.74}}, "standard_deviation_of_those_atoms'_levels_in_r²SCAN_eV": {"Al": 0.41, "O": 0.36}, "electronic_permittivity_in_the_slab's_middle_in_r²SCAN": 2.7, "change_of_the_vacuum_level_from_the_clean_face's_in_r²SCAN_eV": 0.28}, "lines": [{"line": "Si 2p3/2", "atom": "Si1", "which_is": "Si in F3Si, bonded to 3 F, and to O and F of the surface", "atoms_like_it_with_itself": 1, "bond_lengths_ang": {"F": [1.56, 1.56, 1.67], "surface O": [1.66], "surface F": [2.01]}, "height_over_the_clean_face's_outermost_heavy_atom_ang": -0.7, "binding_energy_eV": {"r²SCAN": 110.98, "HSE06": 111.08, "PBEsol": 110.6}, "shifts": [{"from": "free SiF4's Si bonded to 4 F", "eV": {"r²SCAN": -0.89, "HSE06": -0.9, "PBEsol": -0.99}, "initial-state_part_in_r²SCAN_eV": 0.7, "final-state_part_in_r²SCAN_eV": -1.59}], "in_r²SCAN": {"bader_charge_without_and_with_the_hole_e": [3.26, 3.51], "species'_gain_of_bader_electrons_with_the_hole": 0.37, "correction_for_the_hole's_images_already_included_eV": 2.84}}, {"line": "F 1s", "atom": "F2", "which_is": "F in F3Si, bonded to Si, and to Al of the surface", "atoms_like_it_with_itself": 1, "bond_lengths_ang": {"Si": [1.67], "surface Al": [2.07]}, "height_over_the_clean_face's_outermost_heavy_atom_ang": -1.4, "binding_energy_eV": {"r²SCAN": 693.54, "HSE06": 693.48, "PBEsol": 693.4}, "shifts": [{"from": "free SiF4's F bonded to Si", "eV": {"r²SCAN": -1.03, "HSE06": -1.08, "PBEsol": -1.12}, "initial-state_part_in_r²SCAN_eV": 0.6, "final-state_part_in_r²SCAN_eV": -1.63}], "in_r²SCAN": {"bader_charge_without_and_with_the_hole_e": [-0.86, -0.05], "species'_gain_of_bader_electrons_with_the_hole": 0.13, "correction_for_the_hole's_images_already_included_eV": 2.75}}, {"line": "F 1s", "atom": "F3", "which_is": "F, bonded to Al of the surface", "atoms_like_it_with_itself": 1, "bond_lengths_ang": {"surface Al": [1.64]}, "height_over_the_clean_face's_outermost_heavy_atom_ang": 0.9, "binding_energy_eV": {"r²SCAN": 691.12, "HSE06": 691.07, "PBEsol": 691.1}, "shifts": [{"from": "free SiF4's F bonded to Si", "eV": {"r²SCAN": -3.45, "HSE06": -3.48, "PBEsol": -3.43}, "initial-state_part_in_r²SCAN_eV": -2.3, "final-state_part_in_r²SCAN_eV": -1.15}], "in_r²SCAN": {"bader_charge_without_and_with_the_hole_e": [-0.84, 0.03], "species'_gain_of_bader_electrons_with_the_hole": 0.14, "correction_for_the_hole's_images_already_included_eV": 3.1}}, {"line": "F 1s", "atom": "F4", "which_is": "F in F3Si, bonded to Si", "atoms_like_it_with_itself": 2, "bond_lengths_ang": {"Si": [1.56]}, "height_over_the_clean_face's_outermost_heavy_atom_ang": 0.5, "binding_energy_eV": {"r²SCAN": 693.49, "HSE06": 693.46, "PBEsol": 693.37}, "shifts": [{"from": "free SiF4's F bonded to Si", "eV": {"r²SCAN": -1.08, "HSE06": -1.09, "PBEsol": -1.16}, "initial-state_part_in_r²SCAN_eV": 0.13, "final-state_part_in_r²SCAN_eV": -1.21}], "in_r²SCAN": {"bader_charge_without_and_with_the_hole_e": [-0.82, 0.01], "species'_gain_of_bader_electrons_with_the_hole": 0.14, "range_of_the_like_atoms'_initial-state_shifts_from_this_one_eV": [0.0, 0.06], "correction_for_the_hole's_images_already_included_eV": 2.99}}, {"line": "Al 2p3/2", "atom": "Al5", "which_is": "surface Al bonded to F and 4 O, and to F of the species", "atoms_like_it_with_itself": 1, "bond_lengths_ang": {"F": [1.77], "O": [1.81, 1.86, 1.87, 1.99], "species F": [2.07]}, "height_over_the_clean_face's_outermost_heavy_atom_ang": -3.4, "binding_energy_eV": {"r²SCAN": 81.65, "HSE06": 81.65, "PBEsol": 81.32}, "shifts": [{"from": "the substrate's own line", "eV": {"r²SCAN": 0.47, "HSE06": 0.45, "PBEsol": 0.4}, "initial-state_part_in_r²SCAN_eV": 0.3, "final-state_part_in_r²SCAN_eV": 0.17}], "in_r²SCAN": {"bader_charge_without_and_with_the_hole_e": [2.53, 3.02], "correction_for_the_hole's_images_already_included_eV": 2.56}}, {"line": "O 1s", "atom": "O6", "which_is": "surface O bonded to 2 Al, and to Si of the species", "atoms_like_it_with_itself": 1, "bond_lengths_ang": {"Al": [1.82, 1.99], "species Si": [1.66]}, "height_over_the_clean_face's_outermost_heavy_atom_ang": -2.1, "binding_energy_eV": {"r²SCAN": 539.16, "HSE06": 539.18, "PBEsol": 539.09}, "shifts": [{"from": "the substrate's own line", "eV": {"r²SCAN": 1.44, "HSE06": 1.46, "PBEsol": 1.35}, "initial-state_part_in_r²SCAN_eV": 0.93, "final-state_part_in_r²SCAN_eV": 0.51}], "in_r²SCAN": {"bader_charge_without_and_with_the_hole_e": [-1.64, -0.93], "correction_for_the_hole's_images_already_included_eV": 2.7}}, {"line": "F 1s", "atom": "F7", "which_is": "surface F bonded to Al, and to Si of the species", "atoms_like_it_with_itself": 1, "bond_lengths_ang": {"Al": [1.72], "species Si": [2.01]}, "height_over_the_clean_face's_outermost_heavy_atom_ang": -0.1, "binding_energy_eV": {"r²SCAN": 693.2, "HSE06": 693.15, "PBEsol": 693.1}, "in_r²SCAN": {"bader_charge_without_and_with_the_hole_e": [-0.85, -0.03], "correction_for_the_hole's_images_already_included_eV": 2.89}}, {"line": "Al 2p3/2", "atom": "Al8", "which_is": "surface Al bonded to 2 F and O, and to F of the species", "atoms_like_it_with_itself": 1, "bond_lengths_ang": {"F": [1.65, 1.8], "O": [1.78], "species F": [1.64]}, "height_over_the_clean_face's_outermost_heavy_atom_ang": 0.1, "binding_energy_eV": {"r²SCAN": 81.07, "HSE06": 81.1, "PBEsol": 80.84}, "shifts": [{"from": "the substrate's own line", "eV": {"r²SCAN": -0.11, "HSE06": -0.1, "PBEsol": -0.09}, "initial-state_part_in_r²SCAN_eV": -1.06, "final-state_part_in_r²SCAN_eV": 0.95}], "in_r²SCAN": {"bader_charge_without_and_with_the_hole_e": [2.51, 3.05], "correction_for_the_hole's_images_already_included_eV": 2.96}}], "agreement_of_the_functionals": {"shifts_whose_sign_they_agree_on": 6, "shifts_whose_sign_they_disagree_on": 0, "other_shifts_within_0.1_eV_of_zero_in_one_or_more": 1, "their_mean_span": "0.08 eV, or 6% of the shifts' mean size"}, "clean_face's_top_atoms'_binding_energies_in_r²SCAN_eV": ["F bonded to 2 Al, 0.0 Å deep: 692.31", "F bonded to 2 Al, 1.3 Å deep: 693.33", "Al bonded to 2 F and 2 O, 1.0 Å deep: 81.18", "Al bonded to 2 F and 2 O, 2.4 Å deep: 81.94", "O bonded to 3 Al, 2.1 Å deep: 537.58", "O bonded to 3 Al, 2.3 Å deep: 538.76", "F bonded to Al, 0.5 Å deep: 690.53", "F bonded to Al, 1.5 Å deep: 691.86", "Al bonded to 2 F and 3 O, 1.5 Å deep: 81.08", "Al bonded to F and 4 O, 2.0 Å deep: 82.10", "Al bonded to 4 O and 2 F, 2.7 Å deep: 81.97", "Al bonded to 4 O, 2.9 Å deep: 80.53", "Al bonded to 4 O, 2.7 Å deep: 81.53"], "structure": {"about": "In Å, with z along the outward normal. The atoms with lines are numbered, and the rest of the species and the slab's nearest atoms follow.", "cell_ang": [[10.363, 0.0, 0.0], [-0.074, 10.699, 0.0], [0.0, 0.0, 23.0]], "atoms": ["Si1 0.00 0.00 0.00", "F2 1.37 0.58 -0.77", "F3 -0.41 3.99 1.55", "F4 -0.08 1.08 1.12", "Al5 0.61 0.69 -2.69", "O6 -0.83 0.18 -1.42", "F7 -1.84 -0.60 0.55", "Al8 -1.77 3.56 0.75", "F 0.52 -1.40 0.45", "F -2.59 2.19 1.17", "Al -2.56 -0.15 -0.95", "F 0.32 2.40 -2.34", "O -1.72 3.72 -1.02", "F -2.91 4.95 0.74", "O 1.09 -1.05 -2.90", "O -0.50 0.74 -4.19", "O 2.37 0.96 -3.26", "Al -2.77 5.25 -1.07", "F 1.15 -3.34 -1.33", "Al 2.74 -0.79 -3.80", "O -3.54 1.19 -1.35", "Al -0.15 -2.06 -3.55", "F 4.27 0.52 -1.44", "O -3.70 -1.24 -1.75", "Al 3.63 1.84 -2.42", "O -1.43 -2.64 -2.53", "Al 0.25 0.05 -5.71", "F -1.37 6.35 -0.64", "F 3.53 -1.88 -0.84", "Al -2.17 1.34 -4.39", "O -4.23 4.18 -1.45", "Al -0.82 3.75 -2.62", "O 2.04 -0.60 -5.50"]}, "run_times": ["the ground state of a slab in VASP, in PBEsol and then r²SCAN and then HSE06, with its answer to a field (108 atoms): 738 s on 16 vCPUs (AMD EPYC).", "a core hole of a slab in VASP, in PBEsol and then r²SCAN and then HSE06, 8 runs (108 atoms): 311 to 582 s each on 16 vCPUs (AMD EPYC, Intel Xeon)."]}